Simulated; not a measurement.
{"material": "amorphous Zn₃₈Ge₃₀W₂₀Ga₁₂ oxide", "nominal_atomic_percent": {"Ga": 4.35, "Ge": 10.87, "O": 63.77, "W": 7.25, "Zn": 13.77}, "how_its_cells_were_made": "The learned potential PET-MAD-S 1.6 cooled 6 melts of about 99 atoms (starting temperature 2900 to 3700 K) at 63 to 82 K/ps, with its pressure corrected to DFT's, to 45% of their starting temperature, and then to 300 K in a few ps. VASP, in r²SCAN+rVV10 without spin, then relaxed each glass's atoms and volume at 0 K. Springs kept the hot anions from pairing. So fast a quench leaves more disorder than a real glass has, and the composition may really crystallise or unmix.", "cell": "Number 6 of 6. One cell's values scatter about the glass's.", "atoms_in_the_cell": {"Ga": 4, "Ge": 11, "O": 63, "W": 7, "Zn": 14}, "structure": {"method": "A learned potential's quench, last relaxed in r²SCAN+rVV10 by our DFT code.", "cubic_cell_side_angstrom": 11.013, "positions_angstrom": {"Ga": [[8.16, 2.88, 1.89], [8.59, 5.94, 2.17], [7.98, 0.82, 4.57], [1.99, 0.13, 6.41]], "Ge": [[2.15, 7.99, 5.27], [4.11, 6.22, 10.5], [6.17, 8.94, 4.13], [8.61, 7.41, 4.99], [10.76, 1.39, 4.46], [0.06, 5.91, 6.11], [3.36, 8.53, 2.23], [6.01, 7.61, 1.14], [7.36, 10.79, 1.75], [0.74, 10.75, 9.05], [4.98, 0.41, 5.83]], "O": [[7.12, 4.41, 9.05], [9.17, 7.42, 3.3], [3.3, 2.27, 10.93], [5.14, 4.98, 6.54], [5.5, 1.85, 9.34], [5.36, 9.71, 5.41], [9.13, 9.41, 9.07], [7.39, 10.04, 3.48], [7.17, 8.89, 0.84], [2.28, 3.43, 8.33], [8.28, 4.36, 3.06], [9.28, 5.89, 5.64], [0.41, 6.75, 7.58], [10.47, 0.11, 7.79], [9.35, 2.38, 4.6], [4.15, 7.68, 0.84], [0.81, 6.91, 4.8], [3.77, 7.14, 9.03], [7.83, 1.29, 2.72], [8.68, 1.54, 9.25], [4.06, 10.48, 10.29], [3.25, 8.13, 3.96], [4.66, 2.16, 6.59], [0.92, 3.58, 10.76], [1.35, 9.49, 5.82], [9.82, 2.67, 1.08], [1.82, 7.57, 1.8], [7.95, 0.29, 6.69], [4.39, 4.5, 9.81], [7.36, 3.5, 6.1], [6.22, 1.31, 4.94], [6.67, 3.46, 1.01], [10.33, 8.14, 0.72], [5.88, 6.45, 10.77], [2.12, 0.36, 8.18], [9.89, 4.16, 9.15], [4.73, 10.8, 7.53], [0.26, 4.24, 5.93], [5.27, 8.61, 2.66], [8.95, 10.7, 0.98], [8.71, 6.73, 8.59], [8.68, 5.65, 0.31], [9.68, 0.0, 4.66], [3.62, 1.91, 2.69], [3.32, 0.34, 5.15], [0.79, 9.01, 9.09], [2.51, 5.48, 10.87], [0.97, 1.54, 5.71], [9.36, 8.49, 6.12], [6.95, 10.43, 9.2], [5.45, 3.72, 3.98], [6.0, 0.37, 0.86], [0.62, 1.03, 2.97], [1.51, 3.75, 2.78], [6.77, 6.45, 2.27], [3.0, 7.45, 6.65], [10.61, 5.79, 2.17], [3.98, 4.87, 2.24], [0.27, 0.7, 10.43], [0.18, 9.09, 3.24], [6.88, 7.53, 4.93], [3.03, 10.23, 1.99], [3.08, 3.76, 5.03]], "W": [[8.65, 0.06, 8.29], [5.64, 3.46, 5.75], [8.57, 5.26, 9.55], [3.2, 3.6, 3.23], [2.61, 3.67, 10.07], [0.07, 7.63, 2.21], [5.29, 0.13, 9.22]], "Zn": [[5.97, 3.46, 10.29], [4.35, 6.34, 7.44], [8.83, 9.09, 10.91], [10.53, 0.74, 1.33], [1.81, 3.27, 6.46], [2.45, 0.41, 3.37], [0.16, 4.1, 1.44], [5.96, 4.68, 2.31], [10.58, 9.44, 5.03], [10.09, 8.07, 8.07], [2.04, 7.77, 8.39], [8.86, 4.13, 4.96], [4.1, 0.67, 1.0], [10.29, 2.47, 10.1]]}}, "density": {"method": "The volume that VASP's r²SCAN+rVV10 gave after the learned potential's quench.", "known_error": "It was 4% from the measured density (root mean square) in 45 oxide glasses and dense films.", "g_per_cm3": 5.33}, "thermal_conductivity": {"method": "Calculated by the harmonic theory of Allen and Feldman, in r²SCAN+rVV10 without spin, by our plane-wave PAW DFT code. That relaxed the cell's atoms again at its volume, to 0.003 eV/Å, and found its force constants by perturbation theory, at 500 eV and Γ. They were interpolated to 4×4×4 wavevectors, with the long-ranged forces of the Born charges. A mode's diffusivity sums its couplings to the others by the heat flux, and we gave that sum's delta function a Gaussian's standard deviation of 1 meV, which is four spacings of the lower half of the modes. The modes have Bose–Einstein statistics, and the structure is frozen at every temperature. Anharmonicity, the long free paths of sound waves, any electrons' heat and a film's interfaces are left out.", "known_error": "It usually reads low, and it failed its check on films. For about 55 bulk oxide glasses at room temperature, it gave a median 0.8 of the measured value, and 0.65 to 1.1 for eight in ten. About a quarter of those were measured as diffusivities, which we multiplied by our own heat capacities. For 19 oxide and nitride films the median was 0.8 too, but that range was 0.5 to 1.6, and it predicted the changes between one laboratory's films no better than assuming none. In–Zn and In–Ga–Zn oxides read 0.45 to 0.75, and no oxide of Hf or Zr could be checked. Other temperatures are nearly unchecked, and the cold values can be much lower still, as Si₃N₄'s was at 100 K.", "at_300_k_w_per_m_k": 0.598, "along_x_y_and_z_at_300_k_w_per_m_k": [0.647, 0.572, 0.575], "by_temperature_w_per_m_k": {"100 K": 0.369, "150 K": 0.468, "200 K": 0.528, "250 K": 0.569, "300 K": 0.598, "400 K": 0.636, "500 K": 0.659, "600 K": 0.673}}, "dielectric_response": {"method": "Perturbation theory in r²SCAN+rVV10 by our DFT code, on a shifted 2×2×2 mesh, with the ions' part from the harmonic modes at Γ. One soft mode can dominate that part in a cell.", "known_error": "These weren't themselves checked against measurements. In 356 oxide cells both constants were a median 2% above those of a method in VASP, whose static constant erred by about 25% against measured oxides. That one was 1.6 to 1.8 times too high for five of nine films with much La or Zr, and only 0.4 to 0.6 of the four highest measured constants, those of Nb₂O₅, SrTa₂O₆, LaLuO₃ and a bismuth borate.", "electronic_dielectric_constant": 3.42, "static_dielectric_constant": 9.46, "mean_born_charges_e": {"Ga": 3.08, "Ge": 3.48, "O": -1.82, "W": 4.61, "Zn": 2.27}}, "run_times": ["r²SCAN+rVV10 relaxation, perturbation theory with a field and Allen–Feldman sums in our DFT code (99 atoms): 549 s on 16 vCPUs (AMD EPYC)."]}